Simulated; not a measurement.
{"formula": "Sr2CdWO6", "space_group": "P2_1/c", "property": "Seebeck coefficient against doping and temperature", "of": {"carriers": "electrons"}, "method": {"name": "Boltzmann equation at a constant relaxation time, on HSE06's bands with spin–orbit coupling, as our own script fitted them to its levels and r²SCAN's", "program": "The DFT code and BoltzTraP2 26.3.1", "known_error": "In our only tests with gaps over 1 eV in r²SCAN, on three oxides and TiCoSb, whose gaps reach 2.2 eV, it fell short of all 14 measured coefficients, typically by a third. Our checks add no k-points between the lines that a note describes, so a value can occasionally be off by several times what they show, above all where many bands cross near an edge, as in a supercell."}, "notes": ["Each mass is that of one parabolic band with as many electrons and the same conductivity or Seebeck coefficient.", "The values without an axis are for grains of all orientations side by side. In so low a symmetry the axes are the conductivity's principal ones, which are found anew at each doping and temperature.", "While one sign of carrier conducts, the coefficient depends on how the relaxation time changes with energy, and not on its length. The second set of values has scattering in proportion to the density of states, which in doped crystals missed measurements by more, nearly always falling short, and sometimes had the wrong sign.", "Doping only moves the Fermi level in the static crystal's bands, which is crude at 10²¹ per cm³. Phonon drag and polarons are left out, and whether the crystal can be so doped or so heated isn't calculated.", "The remaining notes are on the crystal's structure and ground state.", "In a wide-gap oxide of Ti, V, Nb, Ta, Mo or W, the gap in r²SCAN is typically 0 to 15% below the measured edge of absorption, by our tests.", "With spin–orbit coupling a gap in r²SCAN is usually too narrow, so it needn't be nearer the real one than the gap without."], "caution": "Some of these results are doubtful; see the notes after them.", "structure": {"cell": {"a": 5.734, "b": 5.853, "c": 9.958, "beta": 125.19}, "sites": [["Sr", "4e", 0.2394, 0.0436, 0.7486], ["Cd", "2a", 0, 0, 0], ["W", "2d", 0.5, 0, 0.5], ["O", "4e", 0.1907, 0.187, 0.4609], ["O", "4e", 0.2702, 0.7314, 0.4531], ["O", "4e", 0.3536, 0.0266, 0.2718]], "relaxed_in": "r²SCAN", "starting_structure": "a calculated one from the Materials Project"}, "values": {"net_doping_per_cm3": [1e+18, 1e+19, 1e+20, 1e+21], "seebeck_coefficient_microvolt_per_K": {"300 K": [-620, -424, -245, -118], "600 K": [-753, -555, -359, -174], "900 K": [-800, -602, -404, -208]}, "seebeck_coefficient_with_scattering_by_density_of_states_microvolt_per_K": {"300 K": [-511, -314, -128, 1], "600 K": [-646, -448, -252, -74], "900 K": [-717, -519, -321, -130]}, "seebeck_coefficient_by_axis_microvolt_per_K": {"best conducting": {"300 K": [-615, -419, -239, -106], "600 K": [-745, -547, -351, -167], "900 K": [-794, -595, -397, -202]}, "second": {"300 K": [-622, -426, -247, -114], "600 K": [-748, -550, -354, -168], "900 K": [-794, -595, -397, -201]}, "third": {"300 K": [-630, -434, -261, -153], "600 K": [-782, -584, -388, -204], "900 K": [-824, -625, -427, -231]}}, "conductivity_over_relaxation_time_1e18_per_ohm_m_s": {"300 K": [0.012, 0.12, 1.1, 7.4], "600 K": [0.0058, 0.058, 0.57, 4.7], "900 K": [0.0036, 0.036, 0.35, 3.1]}, "conductivity_over_relaxation_time_by_axis_1e18_per_ohm_m_s": {"best conducting": {"300 K": [0.016, 0.16, 1.5, 9.5], "600 K": [0.0074, 0.074, 0.72, 5.8], "900 K": [0.0044, 0.044, 0.44, 3.8]}, "second": {"300 K": [0.014, 0.14, 1.3, 9.0], "600 K": [0.0069, 0.069, 0.67, 5.4], "900 K": [0.0041, 0.041, 0.41, 3.6]}, "third": {"300 K": [0.0055, 0.054, 0.5, 3.8], "600 K": [0.0032, 0.032, 0.31, 2.8], "900 K": [0.0022, 0.022, 0.22, 2.1]}}, "fermi_level_above_the_conduction_band_bottom_eV": {"300 K": [-0.11, -0.05, 0.01, 0.09], "600 K": [-0.33, -0.21, -0.09, 0.04], "900 K": [-0.56, -0.39, -0.21, -0.02]}, "conductivity_mass_in_electron_masses": {"300 K": [2.3, 2.4, 2.6, 3.8], "600 K": [4.8, 4.8, 5.0, 6.0], "900 K": [7.8, 7.8, 7.9, 9.0]}, "seebeck_mass_in_electron_masses": {"300 K": [2.7, 2.7, 3.0, 4.4], "600 K": [3.7, 3.7, 3.8, 3.8], "900 K": [3.6, 3.6, 3.6, 3.4]}, "highest_power_factor_over_relaxation_time_1e10_W_per_m_K2_s": {"300 K": 10, "600 K": 14, "900 K": 14}, "doping_at_that_power_factor_per_cm3": {"300 K": 7e+20, "600 K": 9e+20, "900 K": 1e+21}, "seebeck_coefficient_at_that_power_factor_microvolt_per_K": {"300 K": -133, "600 K": -183, "900 K": -208}, "gap_of_these_bands_eV": 4.56}, "ground_state": {"method": "r²SCAN", "program": "dft", "energy_above_hull_meV_per_atom": 0, "magnetic_order": "none"}, "notes_on_the_results": {"notes": ["The bands are r²SCAN's, corrected by a fit to HSE06's own levels at 38 k-points. Near the edges the fit misses a point that is left out of it by about 3 meV, on average.", "The bands have a gap of 4.56 eV, against a gap of 3.53 eV in r²SCAN with spin–orbit coupling.", "Within 0.3 eV of their bottom, the conduction bands have minima at Γ (one valley), at the zone-boundary point k = (0.5, 0, −1) (one valley, 0.06 eV higher), at the zone-boundary point k = (0.5, 0.5, −0.5) (one valley, shared by 2 bands, 0.09 eV higher), at the zone-boundary point k = (0.5, 0, −1) (one valley, 0.10 eV higher) and further off at other points. Here k is in the reciprocal axes of the conventional cell. Valleys with a barrier of under 15 meV between them count as one. Where two bands cross, the interpolation can make the crossing look like a valley.", "The sums count the calculated bands' states within 1.2 eV of the band edges, with BoltzTraP2's limit on the Fermi function's argument (fd._FD_XMAX) set to 60. For the second set, our script finds the mean squared velocity at each energy in bins of 0.005 meV, on up to eight randomly shifted k-meshes.", "BoltzTraP2 interpolated the bands from 648 k-points that symmetry leaves distinct, and misses further points near the edges by about 1 meV. The crystal's lattice planes lie up to 8.1 Å apart, so each k-point near a band edge was put on a line of 12 across the zone, at right angles to those planes. As a check, the sums were repeated with lines of half as many, and with a Fourier series that is smoother from one line to the next, each time with other random shifts. That changes the given tables of Seebeck coefficients and conductivities by 1% or less, with a coefficient's size taken as at least 86 μV/K and at most 500.", "The highest power factor is sought among the dopings of 10¹⁷ to 10²¹ per cm³ that give the coefficient the carriers' own sign, and leave the Fermi level within 0.5 eV of the gap. At 900 K it is still rising at one of those limits."]}, "run_times": {"this_property": ["r²SCAN+SOC single point with band energies, 7 runs (20 atoms, 36 k-points): from 16 s (bands at 4 k-points) to 62 s (bands at 82 k-points) on 16 vCPUs (AMD EPYC), summing to 4.2 min.", "Gaussian-process model of a hybrid's correction to the bands, 3 runs: 2 to 3 s each on 4 vCPUs (AMD EPYC), summing to 8 s.", "HSE06+SOC single point with band energies, 4 runs (20 atoms, 18 k-points, light settings): from 70 s (bands at 6 k-points) to 95 s (bands at 9 k-points) on 32 vCPUs (AMD EPYC), summing to 5.3 min.", "r²SCAN+SOC single point with band energies, 5 runs (20 atoms, 36 k-points): from 53 s (bands at 81 k-points) to 2.2 min (bands at 82 k-points) on 16 vCPUs (Intel Xeon), summing to 8.6 min.", "BoltzTraP2, band interpolation and Boltzmann transport, 3 runs (20 atoms, 20 bands): from 36 s to 39 s (both of those: 648 irreducible k-points) on 4 vCPUs (AMD EPYC), summing to 1.9 min.", "BoltzTraP2, band interpolation and search for valleys (20 atoms, 20 bands, 248 irreducible k-points): 4 s on 4 vCPUs (AMD EPYC).", "Together these used 6.4 vCPU-hours."]}}